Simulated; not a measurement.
{"formula": "GeSi3O8", "space_group": "P3_221", "property": "point defect", "of": {"defect": "Ge on Si's site", "site": ["Si", "6c", 0.232, 0.5026, 0.6811]}, "method": {"name": "r²SCAN supercell at one k-point, searched from several starting structures in PBEsol, corrected for its size, and set against HSE06's band edges", "program": "VASP 6.6.1, with our DFT code for the band edges and the permittivity, and pydefect 0.10.1 for the correction", "known_error": "This sort of defect wasn't checked systematically, but donors' levels deeper than 0.1 eV were 0.4 eV from measured ones on average, and anion vacancies' 0.6 eV; formation energies were 0.5 eV off for Schottky and Frenkel pairs, nearly all in halides, and a like calculation of neutral oxygen vacancies was 0.8 eV off."}, "notes": ["O₂ is taken as no richer than at 1000 K and 1 bar, and all else is at 0 K.", "An electron that might trap itself beside it wasn't sought. Only the nearest neighbours are listed, so longer bonds may be left out. HSE06 often makes so wide a gap too narrow, by a few tenths of an eV or, in the widest, by over 2 eV, so levels may lie further from one edge or both than is given, and one just inside the true gap may be missed. The edges' error also passes into the formation energies of charged states, and of those with a shallow or localised carrier.", "The remaining notes are on the crystal's structure and ground state.", "The gap in r²SCAN is typically 20 to 30% too narrow, by our tests."], "caution": "Some of these results are doubtful; see the notes after them.", "structure": {"cell": {"a": 9.877, "c": 5.465}, "sites": [["Ge", "3a", 0.2359, 0, "2/3"], ["Si", "3a", 0.7296, 0, "2/3"], ["Si", "6c", 0.232, 0.5026, 0.6811], ["O", "6c", 0.0582, 0.8527, 0.5585], ["O", "6c", 0.0658, 0.3701, 0.5717], ["O", "6c", 0.1408, 0.7072, 0.2306], ["O", "6c", 0.2095, 0.6407, 0.7957]], "relaxed_in": "r²SCAN", "starting_structure": "an ordered model of a disordered alloy, made by putting other elements into a structure from the Materials Project or the Crystallography Open Database and relaxing it with the learned potential PET-OMat"}, "values": {"host_band_gap_eV": 6.97, "stable_charges": [0], "further_charges_may_be_stable": true, "transition_levels": [], "formation_energy_with_fermi_level_at_valence_band_top_eV": {"0": 0.4}, "formation_energy_with_fermi_level_in_mid_gap_eV": 0.4, "growth_for_these_energies": {"favours_the_defect": "most", "chemical_potentials_from_elements_at_0_K_eV": {"Ge": -3.25, "Si": -6.86}, "in_equilibrium_with": ["the phases into which the crystal would decompose, in its place", "solid GeO₂ from the Materials Project"]}}, "ground_state": {"method": "r²SCAN", "program": "our DFT code", "energy_above_hull_meV_per_atom": 22, "magnetic_order": "none"}, "notes_on_the_results": {"notes": ["Charges from +2 to −2 were calculated, in a supercell of 72 atoms whose images lie 9.9 Å apart. There, at one mean-value k-point, away from Γ, VASP relaxed 18 defect structures with PBEsol, and then, with r²SCAN, the best at each charge that the defect held. A relaxation stops, often at its first step in the second functional, once it is predicted to gain under 4 meV more in the first or 8 meV in the second, and that gain is counted. One that runs out of steps may have up to 50 meV left. The size correction (after Kumagai and Oba) uses a static permittivity of 4.7 to 5.0 by axis. Of two sites it is on the one that is lowest at a charge of 0, by 0.00 eV in PBEsol. Its other charges were started only there, and on another site its levels may differ.", "Aligned by the mean electrostatic potential, HSE06's valence-band top lies 0.87 eV below r²SCAN's, and its conduction-band bottom 0.35 eV above r²SCAN's, whose gap is 5.75 eV with the supercell's settings. Unless it is said below, a deep level stays put while those edges move, so its depth changes by that edge's shift.", "At a charge of 0, it has 4 O at 1.75 Å, where Si had 4 O at 1.62 Å. At a charge of −2, it has 4 O at 1.82 to 1.87 Å, where Si had 4 O at 1.62 Å, and lies 0.6 Å off the site, and one O atom has moved 1.3 Å off its site. At a charge of +1 the defect has the localised hole. 78% of its orbital is on one O, with 10% on another O nearby. The first O's bond to Si, of 1.62 Å, lengthens by 0.10 Å, and its bond to Ge, of 1.75 Å, lengthens by 0.14 Å.", "These energies put the crystal 22 meV per atom above its competing phases of other formulas, which is within the functional's error, so it is taken as level with them, which narrows the chemical potentials' range or fixes them.", "The following capture's numbers are only for information, and aren't settled, since the energy of one of its two charges isn't. At a charge of +1 the defect can capture an electron from the conduction-band bottom, which frees 6.17 eV. The atoms then move, by 2.3 amu^½ Å in mass-weighted distance, and give 1.44 eV to phonons, so the emission peaks at 4.73 eV. Of that relaxation, 0.36 eV is the correction for the cell's size, mostly for the ions' polarisation beyond it. The motion and its forces are only those within the cell. By the forces that set off that motion, the phonons' mean energy is 77 meV, and so the Huang–Rhys factor is 19. That makes the band 0.79 eV wide at half its height in the cold, and 0.83 eV at 300 K. The two states' parabolas cross 3.9 eV up, which is the classical barrier to capture without light. Any error in HSE06's gap passes into these energies.", "At a charge of −2, but for the move of the conduction-band bottom to HSE06's, electrons are bound hardly more deeply than in the perfect crystal, if at all, and may lie on the host. So that charge isn't counted. A hole traps itself beside it by 0.80 eV, and in the perfect crystal by 0.75 eV, so the defect hardly binds it, and the energy and levels at a charge of +1 aren't counted. Whether a charge more negative than 0 is stable isn't known, since that turns on an energy that this method can't give.", "These numbers aren't settled, and are only for information. With the Fermi level at the valence-band top, the formation energy came out at 1.22 eV at a charge of +2, −0.40 eV at +1, 7.06 eV at −1 and 12.69 eV at −2. A localised carrier's energy is from an orbital of the distorted cell without it, and moves with its band edge from r²SCAN to HSE06. Counted from the valence-band top, the runs put the level (+1/0) at 0.80 eV and the level (0/−2) at 6.14 eV."]}, "run_times": {"this_property": ["Our DFT code, r²SCAN single point (36 atoms, 36 k-points): 25 s on 4 vCPUs (AMD EPYC).", "Our DFT code, HSE06 single point with band energies (36 atoms, 16 k-points, bands at 1 k-point): 73 s on 16 vCPUs (AMD EPYC).", "Our DFT code, r²SCAN single point with band energies (36 atoms, 45 k-points, bands at 4 k-points): 38 s on 4 vCPUs (AMD EPYC).", "Our DFT code, r²SCAN DFPT Γ-point phonons, permittivity and Born charges with their ground state (36 atoms, 36 k-points, 36-point k-mesh for the density and further k-points of its own for the field's response): 1.9 min on 16 vCPUs (AMD EPYC).", "pydefect, finite-size charge corrections, 23 runs: 2 to 5 s each on 4 vCPUs (AMD EPYC), summing to 68 s.", "Its runs, timed or not, include those on the perfect crystal, and any on an element, but not those behind its hull of competing phases."]}}